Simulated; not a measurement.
{"formula": "Mg2Rh5GaB2", "space_group": "P4/mbm", "property": "orbital make-up of the electronic states", "method": {"name": "r²SCAN, with Löwdin's projections of the states", "program": "our DFT code", "known_error": "In our tests on 61 crystals, our DFT code and VASP agreed within 0.05 eV on a centre and 1 point on a share nine times in ten, but another choice of orbitals often changes a share by 10 to 60% of itself, and typically moves a centre by 0.1 eV, or by 0.3 for an early metal's d and 0.7 for a metal's p."}, "notes": ["Our DFT code projects the states on free atoms' orbitals, made orthogonal by Löwdin's method, and our own script averages over energy, so counts and shares are approximate.", "A shell's centre is the mean energy of the middle 80% of its filled states, over all its element's atoms, and its marks are the means around their 10% and 90% points. Its count includes its share of the bonds, so a formally empty shell has one too.", "Energies are from the Fermi level, and states are counted down to −12 eV, or −17 for Ga 4s, Ga 4p and B 2p. A shell may have gaps between its marks, so its centre is a mean and needn't be a level. Weight in a distant band can pull a mark far out, and the centre too.", "Densities of states are of both spins, and are converged to about 5%, except beside narrow peaks and in dips. Those at the Fermi level are averaged over about 0.1 eV, so beside a steep edge they take in its tail.", "The rest of the states lies in shells that aren't named, such as most elements' outer s, or in no orbital, as between the atoms. Most metals' empty p shells aren't projected on, so their neighbours' counts and shares take in part of that weight."], "structure": {"cell": {"a": 9.333, "c": 2.91}, "sites": [["Mg", "4g", 0.1758, 0.6758, 0], ["Rh", "2c", 0, 0.5, 0.5], ["Rh", "8j", 0.0711, 0.2152, 0.5], ["Ga", "2a", 0, 0, 0], ["B", "4g", 0.3736, 0.8736, 0]], "relaxed_in": "r²SCAN", "starting_structure": "a calculated one from the Materials Cloud three-dimensional crystals database, as copied in the data set Massive Atomic Diversity"}, "values": {"filled_shells": {"Rh 4d": {"electrons_per_atom": 8.4, "centre_eV": -2.87, "lower_mark_eV": -5.6, "upper_mark_eV": -1.1}, "Ga 4s": {"electrons_per_atom": 1.1, "centre_eV": -7.34, "lower_mark_eV": -9.3, "upper_mark_eV": -3.8}, "Ga 4p": {"electrons_per_atom": 2.3, "centre_eV": -3.7, "lower_mark_eV": -7.1, "upper_mark_eV": -1.0}, "B 2p": {"electrons_per_atom": 2.4, "centre_eV": -4.64, "lower_mark_eV": -6.4, "upper_mark_eV": -1.6}}, "states_at_the_fermi_level_per_eV_per_atom": 0.25, "mean_states_per_eV_per_atom_in_ranges_from_the_fermi_level": {"−1.5 to 0 eV": 0.69, "−0.3 to 0 eV": 0.28, "0 to 0.3 eV": 0.24, "0 to 1.5 eV": 0.27}, "shares_at_the_fermi_level_percent": {"Rh 4d": 60, "B 2p": 13, "Ga 4p": 8, "Ga 4s": 1, "the rest": 18}, "states_at_the_fermi_level_per_eV_per_atom_of_its_element": {"Rh 4d": 0.3, "Ga 4s": 0.014, "Ga 4p": 0.21, "B 2p": 0.15}}, "ground_state": {"method": "r²SCAN", "program": "our DFT code", "energy_above_hull_meV_per_atom": 0, "magnetic_order": "none"}, "notes_on_the_results": {"notes": ["Within 1.5 eV of the Fermi level the density of states, per eV and atom and averaged over about 0.1 eV, is highest (1.40) at the lower end of that range. Within 1.5 eV of the Fermi level it is lowest (0.16) at +0.50 eV."]}, "run_times": {"this_property": ["Our DFT code, r²SCAN single point with density of states (20 atoms, 192 k-points, 1,078-point k-mesh for the density of states): 34 s on 16 vCPUs (AMD EPYC)."]}}